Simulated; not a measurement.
{"formula": "Mo2N", "space_group": "I4_1/amd", "property": "dilute substitutional solute", "of": {"solute": "Te"}, "method": {"name": "r²SCAN supercell, relaxed in a fixed cell and corrected for its strain", "program": "dft", "known_error": "In pure non-magnetic metals, plain r²SCAN missed 22 measured heats of solution by 0.13 eV on average and up to 0.5, 32 changes of volume by 0.6 Å³ and up to 3.8, with transition metals' the worst, and 18 bindings with a vacancy by 0.07 eV and up to 0.2, and all three heats at saturation were 0.3 to 0.7 eV too high; no compound was checked."}, "notes": ["One atom of Te took the place of one of Mo or N in a supercell of 72 atoms that repeats every 9.9 Å, and the atoms were relaxed in the fixed cell. Each of two unlike sites was calculated.", "No site between the atoms was calculated. Each relaxation kept its starting symmetry, so a lower form with less would have been missed. Zero-point motion and the entropy of vibrations are left out.", "The remaining notes are on the crystal's structure and ground state.", "A real form can lie above another if it is made at high pressure or temperature. DFT can also misrank two forms, as r²SCAN puts rutile above anatase, and hcp Co above bcc."], "caution": "The crystal's structure or ground state is in some doubt; see the notes after the results.", "structure": {"origin_choice": 2, "cell": {"a": 4.256, "c": 7.922}, "sites": [["Mo", "8e", 0, 0.25, 0.1386], ["N", "4a", 0, 0.75, 0.125]], "relaxed_in": "r²SCAN", "starting_structure": "a measured one from the Crystallography Open Database"}, "values": {"replaces": "Mo", "heat_of_solution_from_its_element_eV": 3.36, "chemical_potential_of_the_replaced_atom_for_that_heat_from_its_element_eV": 0.0, "heat_of_solution_at_saturation_eV": 3.89, "change_of_volume_Å3_per_solute_atom": 11.3}, "ground_state": {"method": "r²SCAN", "program": "dft", "energy_above_hull_meV_per_atom": 44, "magnetic_order": "none"}, "notes_on_the_results": {"notes": ["Its heat of solution on Mo is 3.36 eV, counted from trigonal Te (space group P3_121). That is for the growth of the host that favours the solute most, with a chemical potential, counted from the element at 0 K, of 0.00 eV for Mo, in equilibrium with solid Mo₅N₆ (structure by analogy). It would be 7.20 eV on N, in the growth that favours each. At saturation the heat on Mo is 3.89 eV, with chemical potentials, counted from the elements at 0 K, of −0.53 eV for Te and 0.00 eV for Mo, in equilibrium with solid Mo₅N₆ (structure by analogy) and solid Mo₃Te₄ from the Materials Project. The higher that is, the less dissolves. The host lies 44 meV per atom above its competing phases, which set the chemical potentials. Its own atoms' are on average that much higher, and one element's may be several times that, which would shift the heats.", "Relaxing moves the nearest atoms: 3 N by between 0.07 Å inwards and 0.22 Å outwards. By the cell's stress and the host's bulk modulus, each atom of Te would swell the crystal by 11.3 Å³, or 95% of a mean atom's volume. For the fixed cell's strain, 0.10 eV has been taken off its energy there. For so large a misfit, larger cells changed the heats by up to 0.2 eV in our tests. No moment was put on the solute.", "The remaining notes are on the crystal's structure and ground state.", "Another structure of this formula, one built by analogy with a form of Tc₂N, in space group P6_3/mmc, lies 25 meV per atom below the crystal."]}, "run_times": {"this_property": ["Choice of a supercell: 2 s on 16 vCPUs (Intel Xeon).", "r²SCAN single point, 9 runs: from 18 s (6 atoms, 2,160 k-points) to 5.4 min (72 atoms, 180 k-points) on 16 vCPUs (AMD EPYC), summing to 26 min.", "r²SCAN relaxation in a fixed cell, 4 runs (72 atoms, 3×3×3 k-mesh): from 2.1 min (7 steps) to 4.3 min (14 steps) on 16 vCPUs (AMD EPYC), summing to 13 min.", "Together these used 10 vCPU-hours.", "Its runs, timed or not, include those on the perfect crystal, but not any shared ones behind its elements' energies and its competing phases."]}}